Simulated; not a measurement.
{"formula": "Rb3SmTb2S6", "space_group": "C2/m", "property": "refractive index and optical absorption", "method": {"name": "r²SCAN+rVV10 by independent particles, moved to HSE06's gap, without excitons, local fields, phonons or spin–orbit coupling", "program": "our DFT code", "known_error": "We have no test with 4f electrons held in the core, and in our tests on 54 other crystals with direct gaps over 1.2 eV, it missed the refractive index measured below the gap by 3% on average."}, "notes": ["The 4f electrons of Sm and Tb are held in the core, so every transition from or to them is missing, and the real crystal can absorb light below these onsets.", "The onsets share the error of HSE06's gap. In our tests on six semiconductors with 4f electrons in the core, HSE06's gap was narrower than the measured one, mostly an edge of absorption, by 0.35 eV on average and by up to 0.6.", "Coordinates of k are in the reciprocal axes of the conventional cell.", "The remaining notes are on the crystal's structure and ground state.", "Sm and Tb are calculated as trivalent, with their 4f electrons held in the core, so those moments and levels are left out. Their PAW files are pslibrary's, regenerated with an added f projector that was set by agreement with VASP.", "Sm's empty 4f level may really lie below the conduction band, and narrow the gap.", "The gap in r²SCAN+rVV10 is usually too narrow, unless a real 4f level lies inside it."], "structure": {"cell": {"a": 7.072, "b": 12.25, "c": 7.973, "beta": 107.2}, "sites": [["Rb", "2a", 0, 0, 0], ["Rb", "4g", 0, 0.3341, 0], ["Sm", "2d", 0, 0.5, 0.5], ["Tb", "4h", 0, 0.1667, 0.5], ["S", "4i", 0.2277, 0, 0.6955], ["S", "8j", 0.234, 0.3313, 0.6957]], "relaxed_in": "r²SCAN+rVV10", "starting_structure": "a calculated one from the Alexandria database"}, "values": {"refractive_index_at_long_wavelengths": 2.16, "electronic_permittivity": 4.65, "refractive_index_at_589_nm": 2.26, "refractive_index_at_589_nm_by_polarisation": {"perpendicular to the ab plane": 2.18, "along a": 2.3, "along b": 2.3}, "birefringence_at_long_wavelengths": 0.094, "birefringence_at_589_nm": 0.119, "abbe_number": 15, "onset_of_direct_absorption_at_1_per_μm_eV": 3.76, "onset_above_band_gap_eV": 0.6, "onset_of_direct_absorption_at_10_per_μm_eV": 3.84, "direct_absorption_at_589_nm_per_μm": 0, "efficiency_of_an_ideal_solar_cell_0.5_μm_thick_by_direct_absorption_percent": 0.3}, "ground_state": {"method": "r²SCAN+rVV10", "program": "our DFT code", "energy_above_hull_meV_per_atom": 1, "magnetic_order_without_4f_moments": "none"}, "notes_on_the_results": {"notes": ["Every transition is moved up by 0.63 eV, which makes the least direct gap 3.54 eV, as in HSE06. The band gap in HSE06 is 3.16 eV, and without phonons nothing is absorbed between the two.", "The transition across r²SCAN+rVV10's least direct gap, at a point near k = (0.51, 0.34, −0.45), is forbidden or nearly so: its Kane energy 2|p|²/m is under 0.01 eV. The first transition at that point whose mean Kane energy is 1 eV or more lies 0.29 eV higher.", "The polarisations' onsets lie close together: their spread, from where one reaches 1 per μm to where all do, is 0.01 eV.", "Up to 11 eV, the mean ε₂, smoothed by 0.1 eV, has peaks of 6.6 at 4.6 eV, 7.5 at 7.1 eV and 3.4 at 10.0 eV.", "Sunlight (AM1.5G) offers 1.2 mA/cm² above the band gap of 3.16 eV, of which a film 500 nm thick on a mirror, with no reflection at its front, absorbs 0.1 by direct transitions. With only the radiative loss of a perfect absorber with that gap, a film's efficiency would be 0.3%. With so indirect a gap a real film also absorbs with a phonon's help, as silicon does, and could be far more efficient."]}, "run_times": {"this_property": ["Our DFT code, HSE06 single point with band energies (12 atoms, 30 k-points, bands at 5 k-points): 2.1 min on 16 vCPUs (AMD EPYC).", "Our DFT code, r²SCAN+rVV10 single point with independent-particle optics (12 atoms, 60 k-points, 30-point k-mesh for the optics, 123 bands, k·p interpolation between the k-points): 1.9 min on 4 vCPUs (Intel Xeon).", "Our DFT code, r²SCAN+rVV10 single point with independent-particle optics (12 atoms, 60 k-points, 1 k-point for the optics, 41 empty bands): 79 s on 4 vCPUs (Intel Xeon).", "Together these used 46 vCPU-minutes."]}}